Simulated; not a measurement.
{"conductor": "CuAl2 (θ phase)", "space_group": "I4/mcm (140)", "shape": "a free-standing (110) film with both faces ending in Al that, as cut, lies 0.77 Å above the next layer, of Cu", "atoms_in_the_bare_cut's_repeat": "Al6Cu4", "nominal_thickness_nm_at_r²SCAN's_lattice": 0.71, "series": ["The (110) films of CuAl2 (θ phase) with both faces ending in Al that, as cut, lies 0.77 Å above the next layer, of Cu", "Conductors' bare films of about 0.7 nm in thickness"], "about": "The ballistic conductance counts the channels that are open along the current, with the atoms at rest. It's the most that this perfect periodic structure could pass, with ideal contacts, and isn't a resistivity: a real line conducts far less once it's longer than a mean free path, and roughness can scatter its surface's states most.", "method": "Plane-wave PAW DFT in VASP, in r²SCAN, PBEsol and RPBE, at 450 eV, with the datasets Al and Cu, about 15 Å of vacuum and no dipole correction. The structure is r²SCAN's, and in PBEsol and RPBE it's scaled evenly to that method's own bulk volume, without being relaxed again. The self-consistent run, which gives the work function, has a Gaussian smearing of 0.06 eV, and k-points that span 60 Å or more. In its fixed potential we took the bands and their slopes at 920 k-points in r²SCAN, on a mesh that is 3 times as fine near the Fermi level. Our own script then continued each level linearly across its cell of that mesh, found the chemical potential at 300 K, and averaged the number of open channels over the electrons' energies. The bulk's values are calculated likewise, along the same direction. The nominal thickness is that of a layer that holds the conductor's atoms at the bulk's mean volume for an atom. The excess energy is at 0 K, over as much of the bulk crystal as its atoms make, with the rest as Cu metal. That is a lower bound, as the conductor may form a richer compound before it can stand beside that element. 1 fΩ m² is 10⁻¹⁵ Ω m², and one quantum is 77.5 µS.", "structure_found_by": "It's a flat cut through the crystal. It keeps r²SCAN's bulk lattice along its plane, in the shortest repeat. PBEsol relaxed all its atoms, both as cut and from a shaken start with no symmetry. The shaken one ended no lower, to within 5 meV, so r²SCAN then relaxed the other. Longer repeats and other packings weren't searched, so it needn't be the lowest form, and a real film might reconstruct or break up. r²SCAN's relaxation has 0.1 eV of smearing, and k-points that span 40 Å or more. With those it also tried a start with parallel moments and one with mixed signs. No moment of 0.1 μB stayed that lowers the cell by 3 meV, so the final runs start with no spin.", "tests": "Our sums gave free electrons' exact conductance within 1% in one, two and three dimensions, but they can miscount at a node or a small gap, usually upwards, unless the mesh there is very fine. Several metals' bulk conductances are within about 1% of those that a second code, our DFT code, gave by another method, and CoSi's and CuAl2's within 3%. A finer mesh moved most tested bulks' by at most about 1%. In seven films, of Cu, Ru, Mo, NiAl, MoP, CoSi and NbAs, a cutoff of 600 eV, 5 Å more vacuum, denser k-points or a finer mesh for the bands moved r²SCAN's conductance by at most 1.1%, its excess energy by 0.4% and its work function by 0.03 eV (0.7%). ", "lab_check": "The conductance hasn't been checked against measurements. The work functions missed our check, on 24 clean faces of ten elements, in films of 1.5 nm or more, against Derry, Kern and Worth's recommended values (as arXiv:1902.07811 quotes them). On average r²SCAN's were 0.28 eV (5.9%) off, PBEsol's 0.20 eV (4.2%) and RPBE's 0.41 eV (8.7%), mostly too low, where our mark was 5%. Their changes between faces were 38 to 43% off, against a mark of 35%, though about 89% had the right sign.", "results": {"r²SCAN": {"ballistic_conductance_along": {"[001]": {"in_quanta_of_2e2_over_h_per_nm_of_width": 8.98, "per_area_of_the_cross_section_per_fOhm_m2": 0.985, "the_bulk's_per_fOhm_m2": 1.11, "over_the_bulk's": 0.884, "quanta_with_the_chemical_potential_shifted_by_eV": {"-0.2": 8.33, "-0.1": 8.64, "+0.1": 8.82, "+0.2": 8.49}, "conductivity_over_the_bulk's_if_all_states_had_one_lifetime": 0.715}, "[1-1-1]": {"in_quanta_of_2e2_over_h_per_nm_of_width": 9.77, "per_area_of_the_cross_section_per_fOhm_m2": 1.07, "the_bulk's_per_fOhm_m2": 0.955, "over_the_bulk's": 1.12, "quanta_with_the_chemical_potential_shifted_by_eV": {"-0.2": 9.63, "-0.1": 9.88, "+0.1": 9.66, "+0.2": 9.39}, "conductivity_over_the_bulk's_if_all_states_had_one_lifetime": 1.03}}, "density_of_states_at_the_chemical_potential_per_eV_and_atom_of_the_conductor": 0.374, "the_bulk's_density_of_states": 0.309, "work_function_eV": 4.55, "excess_energy_eV_per_atom": 0.252, "excess_energy_per_nominal_surface_J_m2": 0.99}, "PBEsol": {"lengths_scaled_by": 1.0025, "ballistic_conductance_along": {"[001]": {"in_quanta_of_2e2_over_h_per_nm_of_width": 9.38, "per_area_of_the_cross_section_per_fOhm_m2": 1.03, "the_bulk's_per_fOhm_m2": 1.14, "over_the_bulk's": 0.897, "quanta_with_the_chemical_potential_shifted_by_eV": {"-0.2": 8.95, "-0.1": 9.15, "+0.1": 9.02, "+0.2": 8.82}, "conductivity_over_the_bulk's_if_all_states_had_one_lifetime": 0.712}, "[1-1-1]": {"in_quanta_of_2e2_over_h_per_nm_of_width": 10.1, "per_area_of_the_cross_section_per_fOhm_m2": 1.1, "the_bulk's_per_fOhm_m2": 0.983, "over_the_bulk's": 1.12, "quanta_with_the_chemical_potential_shifted_by_eV": {"-0.2": 10.3, "-0.1": 10.3, "+0.1": 9.81, "+0.2": 9.52}, "conductivity_over_the_bulk's_if_all_states_had_one_lifetime": 1.01}}, "density_of_states_at_the_chemical_potential_per_eV_and_atom_of_the_conductor": 0.414, "the_bulk's_density_of_states": 0.327, "work_function_eV": 4.52, "excess_energy_eV_per_atom": 0.281, "excess_energy_per_nominal_surface_J_m2": 1.1}, "RPBE": {"lengths_scaled_by": 1.0202, "ballistic_conductance_along": {"[001]": {"in_quanta_of_2e2_over_h_per_nm_of_width": 9.18, "per_area_of_the_cross_section_per_fOhm_m2": 0.986, "the_bulk's_per_fOhm_m2": 1.13, "over_the_bulk's": 0.873, "quanta_with_the_chemical_potential_shifted_by_eV": {"-0.2": 9.08, "-0.1": 9.42, "+0.1": 8.74, "+0.2": 8.61}, "conductivity_over_the_bulk's_if_all_states_had_one_lifetime": 0.684}, "[1-1-1]": {"in_quanta_of_2e2_over_h_per_nm_of_width": 9.88, "per_area_of_the_cross_section_per_fOhm_m2": 1.06, "the_bulk's_per_fOhm_m2": 0.971, "over_the_bulk's": 1.09, "quanta_with_the_chemical_potential_shifted_by_eV": {"-0.2": 10.3, "-0.1": 10.3, "+0.1": 9.69, "+0.2": 9.36}, "conductivity_over_the_bulk's_if_all_states_had_one_lifetime": 0.957}}, "density_of_states_at_the_chemical_potential_per_eV_and_atom_of_the_conductor": 0.429, "the_bulk's_density_of_states": 0.335, "work_function_eV": 4.36, "excess_energy_eV_per_atom": 0.201, "excess_energy_per_nominal_surface_J_m2": 0.76}}, "agreement_on_the_conductance_per_area": {"[001]": {"range_across_methods_as_percent_of_their_mean": 4, "it_is": "below the bulk's in every method"}, "[1-1-1]": {"range_across_methods_as_percent_of_their_mean": 4, "it_is": "above the bulk's in every method"}}, "inside_the_film": {"about": "In r²SCAN. The shares of the conductance along [001] weigh each state by its projections on the atoms' spheres, which favour d orbitals.", "layers": 7, "spacings_of_the_top_layers_in_the_bulk_and_here_A": [[0.77, 0.517], [0.77, 0.686], [1.349, 1.418]], "percent_of_the_conductance_by_layer_from_the_top": [["Al", 6.2], ["Cu2", 30.9], ["Al", 6.9], ["Al2", 11.9], ["Al", 6.9], ["Cu2", 30.9], ["Al", 6.2]]}, "structure_in_r²SCAN": {"repeat_A": [[4.7938, 0.0, 0.0], [2.3969, 4.2391, 0.0]], "currents'_directions": {"[001]": [1.0, 0.0, 0.0], "[1-1-1]": [0.492, -0.87, 0.0]}, "atoms_A": [["Al", 2.397, 2.12, 7.78], ["Cu", 3.595, 4.239, 8.297], ["Cu", 5.992, 4.239, 8.297], ["Al", 4.794, 2.12, 8.982], ["Al", 7.191, 3.473, 10.4], ["Al", 4.794, 5.005, 10.4], ["Al", 4.794, 2.12, 11.818], ["Cu", 5.992, 4.239, 12.503], ["Cu", 3.595, 4.239, 12.503], ["Al", 2.397, 2.12, 13.02]]}, "run_times": ["r²SCAN relaxation of a bulk crystal, in VASP, 3 runs (1 to 6 atoms): 18 to 274 s each on 16 vCPUs (AMD EPYC).", "r²SCAN bands of a bulk crystal, in VASP (6 atoms): 454 s on 32 vCPUs (AMD EPYC).", "PBEsol relaxation of a bulk crystal, in VASP, 4 runs (1 to 6 atoms): 5 to 126 s each on 16 vCPUs (AMD EPYC).", "PBEsol bands of a bulk crystal, in VASP (6 atoms): 163 s on 32 vCPUs (AMD EPYC).", "RPBE relaxation of a bulk crystal, in VASP, 4 runs (1 to 6 atoms): 6 to 134 s each on 16 vCPUs (AMD EPYC).", "RPBE bands of a bulk crystal, in VASP (6 atoms): 176 s on 32 vCPUs (Intel Xeon).", "PBEsol relaxation of a film, in VASP, 2 runs (10 atoms): 305 to 633 s each on 16 vCPUs (AMD EPYC).", "r²SCAN relaxation of a film, in VASP (10 atoms): 517 s on 16 vCPUs (AMD EPYC).", "r²SCAN single point of a film, in VASP, 2 runs (10 atoms): 603 to 846 s each on 16 vCPUs (AMD EPYC).", "r²SCAN bands of a film, in VASP (10 atoms): 9,873 s on 16 vCPUs (AMD EPYC).", "r²SCAN single point of a bulk crystal, in VASP, 2 runs (1 to 6 atoms): 20 to 382 s each on 16 vCPUs (AMD EPYC).", "PBEsol bands of a film, in VASP (10 atoms): 1,389 s on 16 vCPUs (AMD EPYC).", "PBEsol single point of a bulk crystal, in VASP, 2 runs (1 to 6 atoms): 9 to 424 s each on 16 vCPUs (AMD EPYC).", "RPBE bands of a film, in VASP (10 atoms): 1,577 s on 16 vCPUs (AMD EPYC).", "RPBE single point of a bulk crystal, in VASP, 2 runs (1 to 6 atoms): 11 to 441 s each on 16 vCPUs (AMD EPYC, Intel Xeon)."]}